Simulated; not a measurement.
{"fragment": "Ru(C6H6)(tmm)", "formula": "RuC10H12", "covered_by": "CO*, 12 in the cell, or 7.5 a nm²", "abbreviations": {"tmm": "trimethylenemethane, C4H6", "C6H6": "benzene, C6H6"}, "face": "Ru(0001)", "about": "Part of a network of reactions for the thermal atomic layer deposition of Ru on itself. The slab was cut from the crystal at rev-vdW-DF2's lattice (a = 2.711, c = 4.276 Å), and is 6.4 Å thick, with its lowest 50% of atoms held. In rev-vdW-DF2's tests of this slab with Cl, CO and an adatom, a finer k-mesh than the energies' moved an energy of adsorption by up to 0.01 eV (0.5%), a wider cell (where the site was the same) by 0.01 eV (0.6%), and more held layers by 0.07 eV (3.3%), where the percentages are of those energies' mean size.", "method": "Plane-wave PAW DFT in our DFT code. rev-vdW-DF2 made the structures and vibrations, from starts that learned potentials proposed, and r²SCAN+rVV10, optB88-vdW and RPBE are single points on those structures. optB88-vdW is close kin to rev-vdW-DF2, so their agreement shows little. RPBE has no dispersion, so it binds large fragments too weakly, to the slab and to each other. A star marks what is adsorbed. Energies are electronic, with no zero-point energy unless they say so. PET-MAD ran with D3 dispersion. The slab is Ru100, with its lowest 50 atoms held, in a cell of 1.59 nm² by 27.5 Å, with a dipole correction. Its k-mesh is 2×2 shifted for structures and 3×3 shifted for energies, which are extrapolated from a Gaussian smearing of 0.2 eV. Each energy had a search for lower electronic states. rev-vdW-DF2's also tested for a magnet, and the other methods have spin only where it found one. In a bond or a structure the slab's atoms are marked (s) and the layer's (l), and z is from the slab's highest atom under the layer alone. Atoms count as bonded within 1.22 times the sum of their covalent radii plus 0.1 Å, and hollows of different stacking aren't told apart. Wavenumbers are with the slab held still, so by the reduced mass the stretch of a bond to one of its atoms is too low, by up to about half where that atom is much the lighter. The layer is held still too, so the stretch of a heavy atom's bond to one of its light atoms can be several times too low. The layer's copies are spectators, and whatever the equation names is added to them. Every structure has that same count, which stay whole on the slab but are arranged anew, and its energy is taken against the layer alone, as its own search arranged it, which needn't be the lowest way. What is added can squeeze the spectators into the rest of a small cell, which can cost more than on a wide face at this coverage. Only a metal atom that is added, bare or in a complex, may bond to spectators, and not if one of its ligands is their like. Any other bond to one counts as another species, and so as another step. Whether such a layer would form, or last at a process's temperature, isn't tested here.", "the_layer_alone_in_rev-vdW-DF2": {"copies_by_their_bonds": {"C to 1 Ru": 9, "C to 3 Ru": 3}}, "known_errors": ["Against 9 binding energies of H, O and small molecules on Ru, Rh and Ir, derived from measurements, the mean absolute error was 0.33 eV (29% of the mean size) in rev-vdW-DF2, 0.49 (43%) in r²SCAN+rVV10, 0.33 (29%) in optB88-vdW and 0.29 (25%) in RPBE. In rev-vdW-DF2, all of them were too strong. RPBE's error is mostly that of NH₃ and two alkanes, which it binds too weakly or not at all. In rev-vdW-DF2, 7 differences between them of over 0.2 eV (0.61 on average) were 25% off, and 100% had the right sign. So rev-vdW-DF2 missed our pass mark (0.2 eV and 25%, with differences under 50% off and 85% right in sign). Trends between faces are barely tested. No measured case had a halogen, a precursor or a large ligand, or was on Mo or a compound.", "In all 26 whole reactions that were checked against tabulated enthalpies (of metal halides, carbonyls and RuO₄), all four methods put the way from the gaseous precursor to the film too far uphill, by a mean 1.6 to 1.9 eV a molecule (47% to 57% of the mean size). Their spread doesn't show this error, and how it's shared among the steps is unknown.", "That check is of clean faces. Among spectators only two values were checked, water's binding among O on Ru and CO's barrier to burning among O on Rh (with 0.44 of a layer, against the measured 0.5), and the mean absolute error was 0.18 eV (20% of the mean size) in rev-vdW-DF2, 0.33 (37%) in r²SCAN+rVV10, 0.18 (21%) in optB88-vdW and 0.27 (30%) in RPBE. These are too few for a pass.", "A lower arrangement may exist. A fragment that is no step's reactant has seldom had such a start.", "Of 161 random states and tops on covered faces, a search twice as long from another seed found one lower by over 0.1 eV for 29 (18%), by 1.12 eV at most, and only a higher one for 25. It found one for 1 of the 2 that had none.", "In 14 random cases with no spin in the narrower cells, VASP's r²SCAN+rVV10 gave the saddles' heights over their two ends within 0.008 eV of this program's on average (1.0% of their mean size), and 0.04 eV at worst."], "search": "The learned potential PET-MAD relaxed 56 starts, and then 48 changes to the lowest. The starts brought the free molecule down onto the layer or into a hole in it, or took its poses from the clean face, so a lower form may lie behind a barrier. Another learned potential relaxed the lowest again. DFT relaxed 5 of the proposed structures.", "reaction": "Ru(C6H6)(tmm)(g) → Ru(C6H6)(tmm)*", "its_energy_eV": {"covered": {"rev-vdW-DF2": -1.92, "r²SCAN+rVV10": -2.17, "optB88-vdW": -1.69, "RPBE": 1.26, "range": "3.43 eV, 195% of their mean size (0.48 eV without RPBE)", "signs": "differ, but only by RPBE's"}, "clean": {"rev-vdW-DF2": -1.74, "r²SCAN+rVV10": -2.09, "optB88-vdW": -1.64, "RPBE": 0.19}}, "rise_from_the_clean_face_eV": {"rev-vdW-DF2": -0.18, "r²SCAN+rVV10": -0.07, "optB88-vdW": -0.04, "RPBE": 1.07, "range": "1.25 eV, 368% of their mean size (0.14 eV without RPBE)", "signs": "differ, but only by RPBE's"}, "in_rev-vdW-DF2": {"bonded": "C to 1 Ru (×6)", "bonded_on_the_clean_face": "C to 1 Ru (×3)", "bonds_to_the_slab_Å": {"C12–Ru(s)": [2.36], "C14–Ru(s)": [2.39], "C16–Ru(s)": [2.34], "C18–Ru(s)": [2.46], "C20–Ru(s)": [2.31], "C22–Ru(s)": [2.47]}, "own_bonds_Å": {"Ru1–C2": 2.17, "Ru1–C5": 2.03, "C2–C5": 1.44, "Ru1–C6": 2.17, "C5–C6": 1.44, "Ru1–C9": 2.17, "C5–C9": 1.44, "Ru1–C12": 2.3, "Ru1–C14": 2.24, "C12–C14": 1.47, "Ru1–C16": 2.31, "C14–C16": 1.46, "Ru1–C18": 2.22, "C16–C18": 1.47, "Ru1–C20": 2.3, "C18–C20": 1.46, "Ru1–C22": 2.22, "C12–C22": 1.45, "C20–C22": 1.47}, "bader_charge_e": 0.24, "bader_charges_e": {"Ru1": 0.7, "C2": -0.13, "C5": -0.06, "C6": -0.13, "C9": -0.13, "C12": -0.17, "C14": -0.17, "C16": -0.17, "C18": -0.16, "C20": -0.17, "C22": -0.16}, "work_function_eV": {"the_layer_alone": 6.45, "with_it": 5.54}, "wavenumbers_cm-1": "38 41 66 91 100 102 125 186 191 289 289 305 357 360 392 410 418 440 442 488 559 561 749 753 761 762 816 839 841 879 885 890 891 903 904 920 929 930 937 974 985 1009 1009 1074 1079 1115 1274 1279 1330 1331 1348 1351 1367 1371 1445 1445 1457 3036 3038 3042 3096 3096 3109 3113 3120 3120 3124 3126 3127", "to_the_nearest_spectators_Å": ["H13–O(l) 2.40", "H19–O(l) 2.42", "H21–O(l) 2.52"], "structure_Å": "Ru1 0.00 0.00 3.93; C2 0.97 0.97 5.61; H3 2.03 0.74 5.69; H4 0.70 2.03 5.70; C5 0.00 -0.03 5.96; C6 -1.35 0.31 5.60; H7 -2.13 -0.45 5.66; H8 -1.69 1.35 5.69; C9 0.38 -1.36 5.57; H10 1.43 -1.66 5.65; H11 -0.35 -2.17 5.64; C12 -0.71 1.31 2.17; H13 -1.23 2.21 2.50; C14 -1.45 0.04 2.22; H15 -2.50 0.06 2.50; C16 -0.75 -1.23 2.13; H17 -1.29 -2.13 2.44; C18 0.71 -1.24 2.23; H19 1.23 -2.16 2.49; C20 1.47 0.00 2.16; H21 2.51 -0.02 2.48; C22 0.74 1.27 2.26; H23 1.29 2.17 2.54; Ru(s) -0.01 1.69 -0.05; Ru(s) -1.34 -0.65 -0.06; Ru(s) 1.37 -0.63 -0.06; O(l) -0.15 4.35 2.67; O(l) 1.35 -4.53 2.92; O(l) 3.94 -2.09 2.54"}, "run_times": ["a search for a fragment's layers with the learned potential PET-MAD (162 atoms): 6,387 s on 16 vCPUs (Intel Xeon).", "anneals by molecular dynamics, and relaxations with a learned potential, and not DFT (124 atoms): 108 s on one shared H100.", "relaxations with a learned potential, and not DFT, 2 runs (124 to 147 atoms): 2 to 3 s each on one shared H100.", "rev-vdW-DF2 relaxation of a slab in our DFT code, 9 runs (124 to 147 atoms): 232 to 2,280 s each on 16 vCPUs (AMD EPYC, Intel Xeon).", "rev-vdW-DF2 single point on a slab in our DFT code, with a search for lower electronic states, 3 runs (124 atoms): 91 to 3,045 s each on 16 vCPUs (AMD EPYC, Intel Xeon).", "a search for a fragment's poses with the learned potential PET-MAD (123 atoms): 1,322 s on 16 vCPUs (AMD EPYC).", "a search for a fragment's poses among spectators with the learned potential PET-MAD (147 atoms): 710 s on 16 vCPUs (Intel Xeon).", "r²SCAN+rVV10 single point on a slab in our DFT code, with a search for lower electronic states, 2 runs (124 to 147 atoms): 432 to 1,275 s each on 16 vCPUs (AMD EPYC, Intel Xeon).", "optB88-vdW single point on a slab in our DFT code, with a search for lower electronic states, 2 runs (124 to 147 atoms): 128 to 215 s each on 16 vCPUs (AMD EPYC, Intel Xeon).", "RPBE single point on a slab in our DFT code, with a search for lower electronic states, 2 runs (124 to 147 atoms): 228 to 344 s each on 16 vCPUs (Intel Xeon).", "a run of our DFT code that needed more memory, 2 runs (147 atoms): 387 to 515 s each on 16 vCPUs (AMD EPYC, Intel Xeon).", "rev-vdW-DF2 single point on a slab in our DFT code, with a search for lower electronic states, 2 runs (147 atoms): 512 to 678 s each on 32 vCPUs (AMD EPYC, Intel Xeon).", "rev-vdW-DF2 force constants of an adsorbate by finite differences in our DFT code, 4 runs (147 atoms): 1,664 to 3,386 s each on 16 vCPUs (AMD EPYC, Intel Xeon)."]}